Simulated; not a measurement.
{"formula": "KLiF2", "space_group": "P4/nmm", "property": "electric field gradients and quadrupole couplings", "method": {"name": "r²SCAN", "program": "dft", "known_error": "In our tests on 74 crystals, 83 quadrupole couplings of various elements lay typically 10% from the measured ones, and within 25% four times in five, though small ones can be far off."}, "notes": ["The gradients are for atoms at rest. Vzz is the tensor's principal value of largest size. A coupling is the size of eQVzz/h, for the isotope's tabulated quadrupole moment Q (Stone, IAEA, INDC(NDS)-0833, 2021). A site's number counts its element's sites in the structure's order.", "The remaining notes are on the crystal's structure and ground state.", "The gap of a halide in r²SCAN is typically 25 to 35% too narrow, by our tests."], "structure": {"origin_choice": 2, "cell": {"a": 3.763, "c": 7.409}, "sites": [["K", "2c", 0.25, 0.25, 0.3144], ["Li", "2c", 0.25, 0.25, 0.9214], ["F", "2a", 0.75, 0.25, 0], ["F", "2c", 0.25, 0.25, 0.6701]], "relaxed_in": "r²SCAN", "starting_structure": "a calculated one, made by putting other elements into a structure from the Materials Project or the Crystallography Open Database and relaxing it with the learned potential PET-OMat"}, "values": {"sites": {"K": {"Vzz_1e21_V_per_m2": 1.33, "asymmetry": 0.0, "isotope": "39K", "quadrupole_coupling_size_MHz": 1.94, "highest_NQR_line_MHz": 0.97}, "Li": {"Vzz_1e21_V_per_m2": 0.054, "asymmetry": 0.0, "Vzz_axis": "along c (towards a neighbouring F)", "isotope": "7Li", "quadrupole_coupling_size_MHz": 0.052, "highest_NQR_line_MHz": 0.026}, "F1": {"Vzz_1e21_V_per_m2": 0.43, "asymmetry": 0.0}, "F2": {"Vzz_1e21_V_per_m2": 0.7, "asymmetry": 0.0}}}, "ground_state": {"method": "r²SCAN", "program": "dft", "energy_above_hull_meV_per_atom": 7, "magnetic_order": "none"}, "run_times": {"this_property": ["r²SCAN single point with electric field gradients (8 atoms, 384 k-points): 4 s on 4 vCPUs (AMD EPYC)."]}}